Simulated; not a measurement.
{"formula": "NaLiPbO3", "space_group": "C2/m", "property": "refractive index and optical absorption", "method": {"name": "r²SCAN by independent particles, moved to HSE06's gap, without excitons, local fields, phonons or spin–orbit coupling", "program": "dft", "known_error": "In our tests on 54 crystals with direct gaps over 1.2 eV, it missed the refractive index measured below the gap by 3% on average, while Abbe numbers were about a quarter too high, and absorption near the edge was often only half the measured."}, "notes": ["If p, d or f levels of Pb form a band edge, spin–orbit coupling mixes them, which can brighten a weak or forbidden transition, though not one that parity forbids, and can shrink the spread between polarisations.", "The onsets share the error of HSE06's gap. In our tests on 150 semiconductors to which it gave 1 to 4 eV, HSE06 missed the measured gap by 0.3 eV on average, and was up to about 1 eV too narrow in ionic ones.", "The remaining notes are on the crystal's structure and ground state.", "The gap in r²SCAN is typically 20 to 30% too narrow, by our tests."], "structure": {"cell": {"a": 5.63, "b": 9.653, "c": 5.591, "beta": 108.37}, "sites": [["Na", "4g", 0, 0.3426, 0], ["Li", "2a", 0, 0, 0], ["Li", "2d", 0, 0.5, 0.5], ["Pb", "4h", 0, 0.167, 0.5], ["O", "4i", 0.2082, 0, 0.7431], ["O", "8j", 0.2419, 0.3321, 0.7202]], "relaxed_in": "r²SCAN", "starting_structure": "a calculated one from the Open Quantum Materials Database"}, "values": {"refractive_index_at_long_wavelengths": 2.0, "electronic_permittivity": 4.0, "refractive_index_at_589_nm": 2.08, "refractive_index_at_589_nm_by_polarisation": {"nearly perpendicular to the ab plane": 2.04, "at 6° from a": 2.1, "along b": 2.12}, "birefringence_at_long_wavelengths": 0.073, "birefringence_at_589_nm": 0.08, "abbe_number": 15, "onset_of_direct_absorption_at_1_per_μm_eV": 3.2, "onset_above_band_gap_eV": 0.4, "onset_of_direct_absorption_at_10_per_μm_eV": 3.63, "direct_absorption_at_589_nm_per_μm": 0, "efficiency_of_an_ideal_solar_cell_0.5_μm_thick_by_direct_absorption_percent": 2.7}, "ground_state": {"method": "r²SCAN", "program": "dft", "energy_above_hull_meV_per_atom": 8, "magnetic_order": "none"}, "notes_on_the_results": {"notes": ["Every transition is moved up by 0.83 eV, which makes the least direct gap 2.91 eV, as in HSE06. The band gap in HSE06 is 2.80 eV, and without phonons nothing is absorbed between the two.", "The transition across r²SCAN's least direct gap, at Γ, is forbidden or nearly so: its Kane energy 2|p|²/m is under 0.01 eV. The first transition at that point whose mean Kane energy is 1 eV or more lies 0.27 eV higher.", "Some polarisation reaches 1 per μm at 3.17 eV, and at 3.30 eV all of them do, a spread of 0.13 eV. The first polarisation lies at 44° from a and the last at 33° from a, 77° apart.", "Up to 10 eV, the mean ε₂, smoothed by 0.1 eV, has peaks of 2.9 at 4.7 eV, 3.0 at 5.8 eV and 6.7 at 8.6 eV.", "Sunlight (AM1.5G) offers 3.1 mA/cm² above the band gap of 2.80 eV, of which a film 500 nm thick on a mirror, with no reflection at its front, absorbs 1.2 by direct transitions. With only the radiative loss of a perfect absorber with that gap, a film's efficiency would be 2.7%."]}, "run_times": {"this_property": ["HSE06 single point with band energies (12 atoms, 4×4×4 k-mesh, bands at 3 k-points): 15 s on 16 vCPUs (Intel Xeon).", "r²SCAN single point with independent-particle optics (12 atoms, 5×5×5 k-mesh, 78 bands, k·p interpolation between the k-points): 73 s on 4 vCPUs (Intel Xeon).", "r²SCAN single point with independent-particle optics (12 atoms, 5×5×5 k-mesh, 1 k-point for the optics, 17 empty bands): 12 s on 4 vCPUs (Intel Xeon).", "Together these used 9.7 vCPU-minutes."]}}